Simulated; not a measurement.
{"reaction": "Hf(NMe2)3(NEt2) → Hf(NMe2)3 + NEt2", "what": "Loss of NEt2 from (diethylamido)tris(dimethylamido)hafnium as a radical, in the gas", "ligands": {"NMe2": "dimethylamido", "NEt2": "diethylamido"}, "about": "Each species is calculated as one uncharged molecule in vacuum, in its lowest form found, whatever its form in a real solid, liquid or vapour. Molecules are chosen to fill series, and some have never been made.", "series": ["Loss of NEt2 from M(NMe2)3(NEt2) as a radical, in the gas", "Loss of X from Hf(NMe2)3X as a radical, in the gas", "Loss of NEt2 from Hf(NEt2)Z3 as a radical, in the gas"], "method": {"program": "The DFT code, in Gaussian basis sets, with all electrons and scalar relativity (X2C).", "structures": "Shapes, conformers and spins were searched with the learned potential OrbMol-v2. The lowest few of each spin were then relaxed in PBE0-D3(BJ), which also gave the harmonic vibrations. That used x2c-TZVPPall on C and H, and the energies' basis on other atoms.", "energies": "Single points on those structures, each with a search for lower electronic states, in x2c-TZVPPall (quadruple zeta from K on) with added diffuse functions, and with no counterpoise correction. Open shells are unrestricted, and so is a singlet where that lowers it. Each species has the spin that is lowest in ωB97M-V, which is the main method. ωB97M(2) is a double hybrid. Its second-order term can fail badly for a partly filled d shell, above all in the first row.", "CCSD(T)": "On restricted Hartree–Fock orbitals, in x2c-TZVPPall, plus MP2's change on going to x2c-QZVPPall with added diffuse functions. Hf to Hg instead have cc-pwCVTZ-PP and cc-pwCVQZ-PP, with core potentials. The valence is correlated, with any shells just under it, and the rest is frozen. It isn't extrapolated to a complete basis.", "thermal_terms": "An ideal gas at 1 bar, of rigid rotors with PBE0-D3(BJ)'s unscaled harmonic vibrations. The entropy of modes under about 100 cm⁻¹ is damped by Grimme's formula. Only one conformer counts, so entropies and free energies of floppy molecules are rough. All the methods share these terms, and the spin–orbit shift.", "charges_and_bond_orders": "Intrinsic charges and spin populations come from the DFT code's own form of intrinsic atomic orbitals, and bond orders are Wiberg–Mayer indices in similar orbitals.", "spin_orbit_coupling": "Its shift is that of self-consistent two-component PBE0, in a triple-zeta basis with spin–orbit core potentials on heavy atoms. A light degenerate radical has its first-order lowering instead, and a free F, Cl or Br atom has its hydride's shift plus that lowering (an atom's from the DFT code's built-in PBE atom)."}, "check_against_measurements": "This reaction counts as unchecked, as the check had too few cases like it. On 30 measured transition metals' bond enthalpies (nearly all to F, Cl or methyl, and none of them to Zr or Hf), ωB97M-V is off by a mean of 18 kJ/mol (4.8%), and passes the marks that were set beforehand.", "check_of_the_search": "Of 139 random reactions that were searched again, with 2.5 times the effort and other random starts, 0 of 263 species and 2 of 32 saddles came out over 4 kJ/mol lower. The largest fall in a barrier was 41 kJ/mol (13%). The reaction enthalpies moved by a mean of 0.1 kJ/mol (0.04%). That leaves out 1 whose repeat hadn't ended.", "products_less_reactants": {"enthalpy_at_298_K_kJ_per_mol": {"ωB97M-V": 395.3, "PBE0-D3(BJ)": 373.2, "r²SCAN-D4": 361.4, "ωB97M(2)": 399.5, "CCSD(T)": 398.6}, "agreement": "The 5 values agree on its sign. They span 38 kJ/mol, or 10% of ωB97M-V's.", "its_parts_kJ_per_mol": {"ωB97M-V electronic energy": 404.5, "spin–orbit shift": 0.2, "PBE0-D3(BJ) zero-point energy": -10.4, "heating to 298 K": 0.9}, "PBE0-D3(BJ)_entropy_at_298_K_J_per_mol_K": 195, "ωB97M-V_Gibbs_energy_at_1_bar_kJ_per_mol": {"298 K": 337, "500 K": 296, "700 K": 256}, "D3(BJ)_dispersion's_part_of_PBE0's_value_kJ_per_mol": 31.9}, "the_broken_bond_in_PBE0-D3(BJ)": {"ligand": "NEt2", "distances_Å": {"Hf–N": 2.038}, "bond_order": 0.95, "relaxed_force_constant_N_per_m": 292, "ligand's_intrinsic_charge_e": -0.32, "ligand's_Bader_charge_e": -0.61, "electronic_energy_to_part_the_unrelaxed_fragments_kJ_per_mol": 415, "their_relaxation_afterwards_kJ_per_mol": {"the rest": -23, "the ligand": -10}}, "ceilings_on_the_rate": {"method": "A rough ceiling, as no path was searched: the equilibrium constant, times the rate at which the two products would rejoin if every collision of hard spheres 5 Å across did so, and at most kT/h. A barrier to rejoining, a change of spin or the need to line up makes the real rate lower, perhaps by powers of ten. It's the forward rate alone, in the high-pressure limit, so a small molecule at a reactor's pressure can be far slower, and a surface far faster. The rates aren't checked against measurements, and an error of 10 kJ/mol changes one 8-fold at 300 °C. The methods share their entropies, whose error can be tenfold too, and isn't in the spread.", "200 °C": {"log10_of_the_rate_per_s": {"ωB97M-V": -23.6, "PBE0-D3(BJ)": -21.2, "r²SCAN-D4": -19.9, "ωB97M(2)": -24.1, "CCSD(T)": -24.0}, "spread_across_methods_in_powers_of_ten": 4.2, "in_ωB97M-V": {"set_by": "the products' parting", "ΔH_kJ_per_mol": 393, "log10_of_the_prefactor_of_exp(−ΔH/RT)_per_s": 19.8}}, "300 °C": {"log10_of_the_rate_per_s": {"ωB97M-V": -16.0, "PBE0-D3(BJ)": -14.0, "r²SCAN-D4": -12.9, "ωB97M(2)": -16.4, "CCSD(T)": -16.3}, "spread_across_methods_in_powers_of_ten": 3.5, "in_ωB97M-V": {"set_by": "the products' parting", "ΔH_kJ_per_mol": 392, "log10_of_the_prefactor_of_exp(−ΔH/RT)_per_s": 19.7}}, "400 °C": {"log10_of_the_rate_per_s": {"ωB97M-V": -10.7, "PBE0-D3(BJ)": -9.0, "r²SCAN-D4": -8.1, "ωB97M(2)": -11.0, "CCSD(T)": -10.9}, "spread_across_methods_in_powers_of_ten": 3.0, "in_ωB97M-V": {"set_by": "the products' parting", "ΔH_kJ_per_mol": 391, "log10_of_the_prefactor_of_exp(−ΔH/RT)_per_s": 19.7}}}, "species": [{"species": "Hf(NMe2)3(NEt2)", "name": "(diethylamido)tris(dimethylamido)hafnium", "formula": "C10H28HfN4", "spin": "singlet", "starts_relaxed": {"by the learned potential": 48, "by DFT, until clearly higher": 2}, "in_PBE0-D3(BJ)": {"bonds_to_the_centre": [{"ligand": "NMe2", "count": 3, "distances_Å": {"Hf–N": 2.036}, "bond_order": 0.95, "relaxed_force_constant_N_per_m": 305, "ligand's_intrinsic_charge_e": -0.34}, {"ligand": "NEt2", "count": 1, "distances_Å": {"Hf–N": 2.038}, "bond_order": 0.95, "relaxed_force_constant_N_per_m": 292, "ligand's_intrinsic_charge_e": -0.32}], "angles_degrees": {"N–Hf–N": [108, 109, 110, 112]}, "centre's_charge_e": {"intrinsic": 1.35, "Bader": 2.44}, "dipole_moment_D": 0.28, "highest_filled_level_eV": -5.66, "orbital_gap_eV": 5.39, "zero_point_energy_kJ_per_mol": 1002.5, "entropy_at_298_K_J_per_mol_K": 676, "strongest_harmonic_infrared_bands_[cm⁻¹,km/mol]": [[990, 344], [1214, 132], [1290, 151], [2961, 701], [2990, 227]], "atoms_Å": "Hf 0.000 0.000 0.000; C -2.681 1.069 -1.174; N -2.009 0.286 -0.171; C -2.936 -0.299 0.765; H -3.378 0.460 -1.769; H -3.270 1.885 -0.728; H -1.964 1.522 -1.862; H -2.407 -0.864 1.539; H -3.634 -0.992 0.272; H -3.542 0.467 1.272; C -0.033 1.064 2.782; N 0.480 -0.017 1.977; C 1.232 -0.966 2.753; H -0.685 0.701 3.591; H 0.772 1.651 3.249; H -0.630 1.756 2.176; H 0.622 -1.412 3.553; H 2.104 -0.501 3.237; H 1.595 -1.780 2.124; C 0.962 1.626 -2.384; N 0.930 1.554 -0.945; C 1.617 2.663 -0.337; H 0.459 2.529 -2.762; H 1.991 1.641 -2.775; H 0.460 0.762 -2.832; H 2.677 2.700 -0.634; H 1.171 3.628 -0.620; H 1.586 2.590 0.753; C -1.522 -2.938 -1.284; C -0.021 -2.899 -1.478; N 0.592 -1.751 -0.858; C 2.040 -1.831 -0.797; C 2.750 -1.804 -2.143; H -1.997 -2.050 -1.706; H -1.947 -3.818 -1.770; H -1.777 -2.979 -0.223; H 0.197 -2.934 -2.555; H 0.419 -3.817 -1.055; H 2.343 -2.735 -0.245; H 2.420 -0.986 -0.199; H 2.480 -2.668 -2.753; H 2.488 -0.901 -2.696; H 3.833 -1.821 -2.006"}}, {"species": "Hf(NMe2)3", "name": "tris(dimethylamido)hafnium", "formula": "C6H18HfN3", "spin": "doublet", "⟨S²⟩_in_ωB97M-V": 0.752, "starts_relaxed": {"by the learned potential": 32, "by DFT, until clearly higher": 1}, "in_PBE0-D3(BJ)": {"bonds_to_the_centre": [{"ligand": "NMe2", "count": 3, "distances_Å": {"Hf–N": 2.024}, "bond_order": 1.01, "relaxed_force_constant_N_per_m": 302, "ligand's_intrinsic_charge_e": -0.33}], "angles_degrees": {"N–Hf–N": [120]}, "centre's_charge_e": {"intrinsic": 0.98, "Bader": 1.86}, "centre's_intrinsic_spin_population": 1.04, "dipole_moment_D": 0.32, "highest_filled_level_eV": -4.0, "orbital_gap_eV": 3.04, "zero_point_energy_kJ_per_mol": 639.5, "entropy_at_298_K_J_per_mol_K": 534, "strongest_harmonic_infrared_bands_[cm⁻¹,km/mol]": [[984, 354], [1293, 151], [2971, 678], [3010, 225], [3069, 131]], "atoms_Å": "Hf 0.000 0.000 0.000; C 2.575 1.302 -0.858; N 1.780 0.101 -0.957; C 2.414 -0.897 -1.779; H 2.723 1.781 -1.837; H 3.569 1.097 -0.437; H 2.100 2.036 -0.198; H 3.382 -1.215 -1.366; H 2.600 -0.523 -2.796; H 1.783 -1.784 -1.875; C -2.120 1.656 1.350; N -0.992 1.705 0.450; C -0.739 3.041 -0.024; H -1.969 2.306 2.224; H -3.052 1.972 0.860; H -2.275 0.643 1.735; H 0.094 3.054 -0.732; H -1.612 3.456 -0.546; H -0.493 3.728 0.798; C -0.179 -3.003 0.102; N -0.945 -1.782 0.170; C -2.350 -2.036 0.350; H 0.892 -2.793 0.006; H -0.301 -3.609 1.011; H -0.474 -3.627 -0.754; H -2.553 -2.567 1.292; H -2.920 -1.104 0.363; H -2.756 -2.652 -0.465"}}, {"species": "NEt2", "name": "diethylaminyl radical", "formula": "C4H10N", "smiles": "CC[N]CC", "spin": "doublet", "⟨S²⟩_in_ωB97M-V": 0.754}], "run_times": ["search over shapes, conformers and spins, with the learned potential OrbMol-v2, 3 runs (15 to 43 atoms): 29 to 675 s each on 4 vCPUs (AMD EPYC).", "PBE0-D3(BJ) relaxations and vibrations, in the DFT code, 2 runs (28 to 43 atoms): 367 to 1,283 s each on 16 vCPUs (AMD EPYC).", "single points in four functionals, with PBE0's charges and bond orders, in the DFT code, 2 runs (28 to 43 atoms): 234 to 421 s each on 16 vCPUs (AMD EPYC).", "PBE0-D3(BJ) relaxations and vibrations, in the DFT code (15 atoms): 48 s on 4 vCPUs (AMD EPYC).", "single points in four functionals, with PBE0's charges and bond orders, in the DFT code (15 atoms): 64 s on 4 vCPUs (AMD EPYC).", "PBE0 single points without and with spin–orbit coupling, in the DFT code (43 atoms): 47 s on 16 vCPUs (AMD EPYC).", "CCSD(T) in a triple-zeta basis, and MP2 in a quadruple-zeta one, in the DFT code (43 atoms): 192 s on one H200.", "PBE0 single points without and with spin–orbit coupling, in the DFT code (28 atoms): 122 s on 8 vCPUs (AMD EPYC).", "CCSD(T) in a triple-zeta basis, and MP2 in a quadruple-zeta one, in the DFT code (28 atoms): 174 s on one H100.", "PBE0 single points without and with spin–orbit coupling, in the DFT code (15 atoms): 57 s on 4 vCPUs (AMD EPYC).", "CCSD(T) in a triple-zeta basis, and MP2 in a quadruple-zeta one, in the DFT code (15 atoms): 129 s on 16 vCPUs (AMD EPYC).", "PBE0-D3(BJ) single points of the two unrelaxed fragments, in the DFT code (28 atoms): 21 s on 16 vCPUs (AMD EPYC)."]}